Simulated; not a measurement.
{"formula": "K3FeF6", "space_group": "Fm-3m", "property": "orbital make-up of the electronic states", "method": {"name": "r²SCAN+U (U = 2.5 eV on Fe), with Löwdin's projections of the states", "program": "our DFT code", "known_error": "In our tests on eleven compounds of Cr to Ni, VASP's U, which acts on other orbitals than our DFT code's, gave the d states 1 to 9 points more of the valence edge, in one made the lowest empty state another band's, and moved the d states' centre up by up to 0.4 eV and the anion's p down by up to 0.6 in the five where those were compared, while another choice of orbitals often changes a share by 10 to 60% of itself."}, "notes": ["Our DFT code projects the states on free atoms' orbitals, made orthogonal by Löwdin's method, and our own script averages over energy, so counts and shares are approximate.", "A shell's centre is the mean energy of the middle 80% of its filled states, over all its element's atoms, and its marks are the means around their 10% and 90% points. Its count includes its share of the bonds, so a formally empty shell has one too.", "What a shell has below the lowest energy that is counted, as in the 2s bands of N, O and F, is left out, so its count can be short.", "Energies are from the valence-band top, and states are counted down to −12 eV, or −17 for K 3p. A shell may have gaps between its marks, so its centre is a mean and needn't be a level. Weight in a distant band can pull a mark far out, and the centre too.", "The U lowers the filled states of the shell that it acts on and raises the empty ones, so these figures depend on its size.", "The shares of the highest filled and the lowest empty state are means over any states that are degenerate with them. Those within 0.3 eV can differ, since a flatter band nearby can outweigh that state.", "The rest of the states lies in shells that aren't named, such as most elements' outer s, or in no orbital, as between the atoms. Most metals' empty p shells aren't projected on, so their neighbours' counts and shares take in part of that weight.", "The remaining notes are on the crystal's structure and ground state.", "In our tests on five chlorides and bromides, the gap in r²SCAN with a U was up to 1.5 eV too narrow. We have tested no fluoride, whose gap may be several eV too narrow.", "r²SCAN+U can choose the wrong magnetic order, or give one to a crystal that really has none."], "caution": "The crystal's structure or ground state is in some doubt; see the notes after the results.", "structure": {"cell": {"a": 8.787}, "sites": [["K", "4a", 0, 0, 0], ["K", "8c", 0.25, 0.25, 0.25], ["Fe", "4b", 0.5, 0.5, 0.5], ["F", "24e", 0.28, 0, 0]], "relaxed_in": "r²SCAN+U (U = 2.5 eV on Fe)", "starting_structure": "a calculated one from the Materials Cloud three-dimensional crystals database, as copied in the data set Massive Atomic Diversity"}, "values": {"filled_shells": {"K 3p": {"electrons_per_atom": 6.0, "centre_eV": -10.79, "lower_mark_eV": -11.2, "upper_mark_eV": -9.8}, "Fe 3d": {"electrons_per_atom": 5.5, "centre_eV": -4.9, "lower_mark_eV": -5.9, "upper_mark_eV": -1.0}, "F 2p": {"electrons_per_atom": 5.8, "centre_eV": -1.99, "lower_mark_eV": -3.5, "upper_mark_eV": -1.0}}, "shares_within_0.3_eV_of_the_valence_band_top_percent": {"F 2p": 71, "Fe 3d": 26, "the rest": 3}, "shares_within_0.3_eV_of_the_conduction_band_bottom_percent": {"Fe 3d": 92, "F 2p": 7, "the rest": 1}, "shares_of_the_highest_filled_state_percent": {"F 2p": 71, "Fe 3d": 26, "the rest": 2}, "shares_of_the_lowest_empty_state_percent": {"Fe 3d": 92, "F 2p": 7, "the rest": 1}}, "ground_state": {"method": "r²SCAN+U", "program": "our DFT code", "energy_above_hull_meV_per_atom": 34, "magnetic_order": "antiferromagnetic", "kind_of_order_is_decided_in_this_method": false}, "notes_on_the_results": {"notes": ["The highest energy at which K 3p holds most of the states is −9.74 eV, and the next band begins 3.80 eV above that.", "The remaining notes are on the crystal's structure and ground state.", "The crystal lies 34 meV per atom above another structure of this formula, one built by analogy with a form of Na₃FeF₆, in space group P2_1/c.", "The magnetic order is undecided, since the lowest states are too close to rank with confidence.", "The gap depends on the order: in r²SCAN+U and on the same k-points, another state, with a net moment of 5.0 μB per formula unit, has a gap that is 0.13 eV narrower."]}, "run_times": {"this_property": ["Our DFT code, r²SCAN+U single point with density of states (20 atoms, 5×5×5 k-mesh, 11×11×11 k-mesh for the density of states, spin-polarised): 44 s on 16 vCPUs (AMD EPYC)."]}}